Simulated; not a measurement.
{"material": "amorphous SiO₂/largely crystalline HfO₂ with an oxide layer of 50% Ga and 50% Sc, at 3.6×10¹⁴ cations/cm²", "family": "thinner and thicker dipole layers between amorphous silica and largely crystalline hafnia", "design": {"dopant": "Sc", "codopant": "Ga", "share": 50, "cations": 4}, "added_cations_1e14_per_cm2": {"Ga": 1.81, "Sc": 1.81}, "method": "Learned potentials made this structure. NEP89 quenched the two films, and PET-MAD relaxed them, and then, with every mass set to 25 u, melted the middle of the stack at 5000 K, held it at 3200 K for 4.5 ps, cooled it to 1400 K in 9 ps and then to 100 K, and relaxed it. r²SCAN at 500 eV (PAW, Γ point, dipole correction) then relaxed it for up to 12 steps, towards 0.12 eV/Å. Atoms tagged 0 stayed where the potentials put them, and those tagged 2 moved as one body. The undoped stacks' and crystalline oxides' values were calculated beforehand in the DFT code, with the same PAW files. A threshold shift is the vacuum step of a blank, which is the same stack with a layer of HfO₂, less this stack's. The blank's layer has as many cations as this one. What HSE06 adds to the blank is taken from a blank with eight. No cell was tested for whether bonds still join the silica to the hafnia.", "check_against_measurements": "At this dose the method failed its check. With La, Al and Y, mean shifts from the blank were 0.165 V off, where predicting no shift gives 0.166, though the three came out in the measured order. From the stack with no layer, which wasn't the check's zero, they were 0.05 V off. The measured values were interpolated or scaled from other doses, and the other elements and quantities are unchecked at this one. No measured shift was compared for Ga. Measured with Sc alone, in other stacks: −0.05 V for a whole film of its oxide, with fixed charge taken out (Adachi et al., ECS Transactions 11(4), 157, 2007).", "limits": "There is no silicon channel, gate metal or fixed charge, and the layer was put at the interface by hand. The potentials have no explicit long-range electrostatics. PET-MAD's energies favour large dipoles more than r²SCAN's do, so it probably exaggerates differences between layers. The slab's free faces can set its gap. The melt's height is fixed by an assumed volume for each oxide, which the added thickness mostly repeats.", "note": "This is one small glass. Its step scatters from glass to glass by 0.6 to 1.2 V, depending on the layer, so only the mean of many is a prediction. A state's shares are as the DFT code divides it among the atoms, and another division would give other shares.", "zero_of_the_shifts": "The blank only adds HfO₂ to HfO₂, which should shift nothing, yet its vacuum step lies 0.21 ± 0.05 V from that of the stack with no layer, for an unknown cause. So the zero of these shifts is unsure by about that much, and those from the blank were mostly more negative than the measured ones. This layer's mean shift is negative from the blank and positive from the stack with no layer, so the calculation doesn't show which way it moves a threshold.", "threshold_shift_of_all_cells_V": {"mean": -0.055, "standard_error": 0.077, "cells": 127, "mean_from_the_stack_with_no_layer": 0.153}, "r2SCAN": {"vacuum_step_hafnia_less_silica_eV": 0.789, "slab_gap_eV": 1.265, "highest_filled_state_shares": {"O": 0.95, "Si": 0.0, "Hf": 0.05, "Sc": 0.0, "Ga": 0.0}, "lowest_empty_state_shares": {"O": 0.41, "Si": 0.58, "Hf": 0.0, "Sc": 0.0, "Ga": 0.0}, "threshold_shift_V": -2.745, "largest_force_left_eV_per_angstrom": 1.654, "dopants": {"Ga": {"effective_coordination_number": 3.73, "oxygen_bond_angstrom": 1.84, "share_of_its_oxygens_on_Si": 0.43, "share_of_its_oxygens_on_Hf": 0.57}, "Sc": {"effective_coordination_number": 5.3, "oxygen_bond_angstrom": 2.13, "share_of_its_oxygens_on_Si": 0.54, "share_of_its_oxygens_on_Hf": 0.62}}, "Si_O_Si_bridges": 42, "oxygens_on_one_Si": 12, "O_O_bonds": 0}, "structure_from_the_learned_potentials": {"cell_angstrom": [10.5, 10.5, 28.0], "elements": "O O O O O Si O Si O O O O Si O Si O Si O Si O O O O Si O Si Si Si O Si O O O Si O Si Si O Si Si O O Si O O Si O Si O O O O O O O Si Si O O O O Si O O O O O O Si O O Si O O O O Hf O Hf Hf Hf Hf O O O O O O O Hf O O O O O O Hf O Hf Hf O O O O O O Hf O O O O Hf O Hf O O O Hf O Hf O O O O Hf O O O O O Hf Hf Hf O O Hf Hf O O Hf O Hf Hf Hf O O Sc O Ga Sc O O O Ga", "tags": "1110100010101001100111111110100100011111110100100011001110100000010000101121112222212122212111212212111121221121212122222211221222121111121121121111111111", "positions_angstrom": [[4.718, 1.408, 10.737], [2.466, 7.698, 10.027], [3.878, 1.46, 13.369], [7.817, 4.798, 8.21], [10.401, 4.03, 12.097], [1.522, 1.25, 6.459], [5.402, 3.393, 7.953], [4.64, 0.647, 6.59], [6.45, 2.156, 12.598], [2.52, 8.545, 5.639], [2.485, 3.577, 11.647], [1.077, 5.396, 6.94], [4.672, 0.179, 9.672], [9.558, 6.74, 8.171], [8.636, 4.002, 7.054], [9.673, 0.936, 9.659], [2.038, 6.783, 11.242], [3.071, 0.876, 6.345], [10.462, 2.067, 8.813], [1.215, 7.61, 12.339], [1.176, 5.588, 10.526], [8.675, 5.391, 10.653], [0.236, 9.068, 14.305], [8.864, 4.038, 11.671], [10.017, 0.992, 12.454], [6.73, 7.79, 14.06], [1.588, 8.36, 13.758], [1.106, 8.886, 6.356], [9.406, 5.87, 14.646], [4.436, 5.568, 5.958], [0.708, 10.421, 5.896], [0.679, 3.087, 9.827], [4.964, 9.688, 5.957], [10.241, 6.297, 6.752], [1.336, 2.779, 5.854], [6.574, 9.571, 11.643], [3.819, 4.571, 11.624], [7.867, 10.494, 11.323], [5.09, 1.367, 12.325], [9.038, 1.096, 11.171], [4.293, 4.509, 10.04], [8.471, 2.656, 10.966], [2.011, 4.146, 6.486], [7.838, 8.317, 15.08], [1.316, 8.785, 7.983], [4.153, 4.334, 8.438], [1.599, 4.431, 14.173], [5.995, 3.208, 6.429], [0.04, 7.7, 5.974], [4.352, 5.691, 7.579], [5.176, 8.156, 14.467], [7.404, 3.979, 15.337], [7.597, 3.036, 6.323], [9.241, 5.176, 6.084], [3.135, 10.142, 9.608], [1.09, 4.042, 11.023], [7.965, 5.169, 14.396], [9.753, 3.099, 7.795], [6.969, 8.243, 12.448], [5.626, 4.54, 5.564], [3.855, 8.33, 7.878], [4.02, 8.399, 6.248], [4.667, 7.1, 5.512], [5.421, 1.825, 5.825], [1.115, 1.322, 8.004], [5.713, 9.53, 10.24], [2.792, 3.655, 7.839], [5.012, 0.698, 8.175], [2.661, 8.774, 8.9], [3.067, 4.83, 5.444], [4.544, 4.048, 12.932], [8.626, 5.834, 9.14], [7.486, 0.299, 17.046], [9.027, 1.444, 15.048], [2.221, 2.123, 22.555], [3.364, 6.114, 11.872], [3.882, 9.58, 18.279], [5.46, 3.476, 18.051], [7.47, 8.52, 22.128], [2.219, 5.934, 21.032], [0.47, 8.522, 22.13], [0.47, 3.27, 22.13], [7.471, 7.047, 20.74], [3.977, 0.82, 17.095], [0.47, 9.772, 20.545], [2.072, 0.572, 18.82], [0.471, 1.799, 20.74], [5.721, 7.376, 22.554], [0.471, 4.522, 20.547], [2.141, 1.895, 17.128], [9.218, 9.814, 22.501], [7.591, 6.064, 16.921], [3.488, 3.169, 16.111], [2.211, 5.808, 18.956], [9.219, 2.123, 22.554], [9.345, 0.488, 18.941], [3.971, 8.52, 22.131], [7.469, 1.798, 20.74], [7.315, 2.294, 14.351], [5.719, 5.934, 21.032], [9.225, 5.345, 18.943], [0.184, 2.929, 17.315], [5.774, 0.496, 18.953], [5.89, 1.383, 15.273], [2.22, 7.374, 22.556], [9.212, 8.529, 17.976], [5.719, 0.685, 21.029], [9.22, 7.374, 22.555], [5.664, 5.778, 18.977], [3.66, 9.064, 16.253], [3.968, 4.52, 20.549], [0.54, 9.574, 18.438], [7.47, 9.771, 20.544], [3.931, 4.834, 18.235], [3.968, 9.77, 20.546], [5.546, 10.301, 12.696], [2.218, 9.815, 22.504], [2.219, 0.685, 21.03], [0.47, 7.048, 20.741], [9.22, 0.686, 21.029], [5.72, 2.124, 22.554], [5.719, 4.566, 22.506], [0.423, 0.272, 16.691], [7.802, 2.814, 17.718], [7.47, 3.27, 22.13], [3.97, 1.798, 20.741], [3.976, 5.869, 16.568], [3.97, 7.047, 20.744], [7.468, 4.521, 20.547], [2.217, 4.565, 22.507], [9.213, 1.517, 17.235], [9.22, 5.935, 21.031], [7.351, 9.443, 18.473], [1.735, 1.661, 14.907], [0.331, 5.97, 16.819], [3.076, 3.183, 14.249], [5.863, 1.692, 17.339], [9.219, 4.564, 22.503], [2.375, 3.406, 18.396], [0.201, 0.549, 14.366], [5.72, 9.816, 22.503], [0.612, 4.689, 18.4], [7.293, 4.736, 18.336], [3.97, 3.27, 22.131], [2.704, 9.495, 13.637], [2.165, 8.529, 18.388], [4.285, 10.15, 14.651], [8.073, 4.182, 13.039], [3.836, 7.358, 15.661], [8.983, 7.207, 16.401], [5.645, 8.564, 18.193], [6.804, 6.175, 13.965], [2.058, 7.149, 14.768], [0.807, 5.678, 15.108]]}, "structure_after_r2SCAN": {"cell_angstrom": [10.5, 10.5, 28.0], "elements": "O O O O O Si O Si O O O O Si O Si O Si O Si O O O O Si O Si Si Si O Si O O O Si O Si Si O Si Si O O Si O O Si O Si O O O O O O O Si Si O O O O Si O O O O O O Si O O Si O O O O Hf O Hf Hf Hf Hf O O O O O O O Hf O O O O O O Hf O Hf Hf O O O O O O Hf O O O O Hf O Hf O O O Hf O Hf O O O O Hf O O O O O Hf Hf Hf O O Hf Hf O O Hf O Hf Hf Hf O O Sc O Ga Sc O O O Ga", "tags": "1110100010101001100111111110100100011111110100100011001110100000010000101121112222212122212111212212111121221121212122222211221222121111121121121111111111", "positions_angstrom": [[4.442, 1.556, 10.572], [2.453, 7.642, 9.938], [3.522, 1.748, 13.117], [7.817, 4.798, 8.21], [10.205, 4.241, 12.104], [1.522, 1.25, 6.459], [5.402, 3.393, 7.953], [4.64, 0.647, 6.59], [6.109, 2.472, 12.3], [2.52, 8.545, 5.639], [2.312, 3.792, 11.647], [1.077, 5.396, 6.94], [4.574, 0.25, 9.655], [9.558, 6.74, 8.171], [8.636, 4.002, 7.054], [9.512, 1.052, 9.623], [1.8, 6.91, 11.168], [3.071, 0.876, 6.345], [10.462, 2.067, 8.813], [0.942, 7.89, 12.089], [0.932, 5.702, 10.454], [8.445, 5.599, 10.679], [-0.023, 9.445, 14.05], [8.627, 4.253, 11.808], [9.964, 1.286, 12.325], [6.48, 7.988, 14.076], [1.3, 8.695, 13.506], [1.106, 8.886, 6.356], [9.097, 6.023, 14.599], [4.436, 5.568, 5.958], [0.708, 10.421, 5.896], [0.596, 3.117, 9.861], [4.964, 9.688, 5.957], [10.241, 6.297, 6.752], [1.336, 2.779, 5.854], [6.436, 9.821, 11.691], [3.65, 4.775, 11.59], [7.719, 10.772, 11.382], [4.787, 1.598, 12.163], [8.901, 1.348, 11.134], [4.193, 4.619, 10.028], [8.336, 2.906, 10.952], [2.011, 4.146, 6.486], [7.558, 8.484, 15.156], [1.316, 8.785, 7.983], [4.153, 4.334, 8.438], [1.47, 4.714, 14.25], [5.995, 3.208, 6.429], [0.04, 7.7, 5.974], [4.352, 5.691, 7.579], [4.928, 8.467, 14.367], [6.79, 3.985, 15.241], [7.597, 3.036, 6.323], [9.241, 5.176, 6.084], [3.066, 10.155, 9.575], [0.889, 4.167, 11.024], [7.52, 5.424, 14.757], [9.753, 3.099, 7.795], [6.846, 8.522, 12.515], [5.626, 4.54, 5.564], [3.855, 8.33, 7.878], [4.02, 8.399, 6.248], [4.667, 7.1, 5.512], [5.421, 1.825, 5.825], [1.115, 1.322, 8.004], [5.653, 9.671, 10.249], [2.792, 3.655, 7.839], [5.012, 0.698, 8.175], [2.661, 8.774, 8.9], [3.067, 4.83, 5.444], [4.4, 4.34, 12.904], [8.626, 5.834, 9.14], [7.073, 0.94, 16.714], [8.778, 1.864, 14.792], [1.817, 2.752, 22.284], [3.097, 6.272, 11.869], [3.525, 10.006, 18.074], [5.12, 3.959, 17.998], [7.067, 9.15, 21.857], [1.815, 6.564, 20.762], [0.066, 9.151, 21.86], [0.067, 3.899, 21.859], [7.067, 7.677, 20.469], [3.579, 1.118, 16.811], [0.066, 10.401, 20.275], [1.669, 1.129, 18.584], [0.067, 2.428, 20.47], [5.318, 8.005, 22.283], [0.067, 5.151, 20.277], [1.795, 2.331, 16.941], [8.814, 10.444, 22.231], [7.269, 5.99, 16.312], [3.537, 3.383, 15.994], [1.837, 6.333, 18.696], [8.815, 2.752, 22.283], [8.919, 1.025, 18.653], [3.567, 9.15, 21.861], [7.065, 2.427, 20.469], [6.968, 2.476, 14.066], [5.316, 6.563, 20.761], [8.81, 6.099, 18.544], [-0.15, 3.446, 17.052], [5.378, 1.129, 18.644], [5.458, 1.57, 14.905], [1.816, 8.003, 22.286], [8.804, 9.034, 17.782], [5.315, 1.314, 20.759], [8.816, 8.003, 22.285], [5.317, 6.366, 18.679], [3.281, 9.34, 16.078], [3.564, 5.149, 20.278], [0.112, 10.082, 18.222], [7.066, 10.4, 20.274], [3.59, 5.352, 18.068], [3.564, 10.4, 20.276], [5.32, 10.581, 12.607], [1.814, 10.445, 22.234], [1.816, 1.314, 20.76], [0.067, 7.678, 20.47], [8.816, 1.315, 20.758], [5.316, 2.754, 22.284], [5.316, 5.195, 22.236], [0.056, 0.737, 16.473], [7.527, 3.336, 17.716], [7.066, 3.899, 21.86], [3.566, 2.427, 20.471], [3.615, 6.211, 16.324], [3.566, 7.676, 20.473], [7.064, 5.15, 20.276], [1.813, 5.194, 22.236], [8.821, 2.091, 16.964], [8.816, 6.564, 20.761], [6.986, 10.121, 18.193], [1.558, 2.012, 14.796], [0.094, 6.495, 16.61], [2.958, 3.48, 14.16], [5.33, 2.267, 16.952], [8.816, 5.193, 22.233], [2.041, 3.939, 18.073], [-0.01, 0.91, 14.288], [5.317, 10.445, 22.233], [0.275, 5.191, 18.168], [6.885, 5.16, 18.166], [3.566, 3.899, 21.861], [2.492, 9.742, 13.398], [1.741, 9.064, 18.224], [3.975, 10.48, 14.565], [7.818, 4.363, 13.155], [3.479, 7.68, 15.381], [8.698, 7.408, 16.508], [5.338, 9.113, 18.007], [6.465, 6.374, 13.929], [1.716, 7.459, 14.504], [0.45, 6.007, 14.888]]}, "run_times": ["melt and quench of 2 cells with the learned potential PET-MAD, 64 runs (154 atoms): 1,962 to 5,348 s each on 4 vCPUs (AMD EPYC, Intel Xeon).", "r²SCAN relaxation, 128 runs (154 atoms): 89 to 797 s each on 16 vCPUs (AMD EPYC, Intel Xeon).", "HSE06 single point, 4 runs (154 atoms): 390 to 873 s each on 16 vCPUs (AMD EPYC, Intel Xeon)."]}